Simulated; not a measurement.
{"formula": "Nb3Rh2Ir3", "space_group": "Pmmm", "property": "plasma frequency and Fermi velocity", "method": {"name": "r²SCAN", "program": "The DFT code and BoltzTraP2 26.3.1", "known_error": "In our tests on 28 metals, its plasma frequencies missed the measured ones by 13% in the median and were mostly too high, most of all in the magnets Fe and FeSn, at 1.7 and 2.6 times the measured."}, "notes": ["BoltzTraP2 interpolated the bands from 1878 irreducible k-points. The sums over the Fermi surface are at 300 K, without spin–orbit coupling. The plasma frequency is Drude's, unscreened. All electrons are taken to have one mean free path λ, which isn't calculated. Correlations that make electrons heavier are left out."], "values": {"plasma_frequency_eV": 4.92, "rms_fermi_velocity_1e5_m_per_s": 4.27, "resistivity_times_mean_free_path_1e-16_ohm_m2": 9.91, "lowest_plasma_frequency_eV": 4.05, "highest_plasma_frequency_eV": 5.33, "resistivity_times_mean_free_path_along_best_axis_1e-16_ohm_m2": 8.47, "resistivity_times_mean_free_path_along_worst_axis_1e-16_ohm_m2": 12.8}, "structure": {"cell": {"a": 3.879, "b": 3.908, "c": 8.057}, "sites": [["Nb", "1a", 0, 0, 0], ["Nb", "2r", 0, 0.5, 0.2637], ["Rh", "2s", 0.5, 0, 0.2561], ["Ir", "1c", 0, 0, 0.5], ["Ir", "1f", 0.5, 0.5, 0], ["Ir", "1h", 0.5, 0.5, 0.5]], "relaxed_in": "r²SCAN", "starting_structure": "a calculated one from the Alexandria database"}, "ground_state": {"method": "r²SCAN", "program": "dft", "energy_above_hull_meV_per_atom": 33, "magnetic_order": "none"}, "notes_on_the_results": {"notes": ["The plasma frequency is 5.33 eV along b, 5.27 along a and 4.05 along c, with a root mean square of 4.92. On their own k-mesh, these sums have 0.78 states per eV and atom at the Fermi level.", "The resistivity times λ is 8.47 × 10⁻¹⁶ Ω m² along b, 9.37 along a and 12.8 along c, with a harmonic mean of 9.91."]}, "run_times": {"this_property": ["r²SCAN single point with band energies (8 atoms, 392 k-points, bands at 117 k-points): 20 s on 4 vCPUs (AMD EPYC).", "r²SCAN single point with band energies, 7 runs (8 atoms, 392 k-points): from 9 s (bands at 294 k-points) to 17 s (bands at 320 k-points) on 16 vCPUs (AMD EPYC), summing to 98 s.", "BoltzTraP2, band interpolation and Boltzmann transport, 4 runs (8 atoms, 9 bands): from 8 s (729 irreducible k-points) to 36 s (1,878 irreducible k-points) on 4 vCPUs (AMD EPYC), summing to 64 s.", "Together these used 32 vCPU-minutes."]}}